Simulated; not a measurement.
{"formula": "Y4BCl5", "space_group": "C2/m", "property": "electric field gradients and quadrupole couplings", "method": {"name": "r²SCAN+rVV10", "program": "dft", "known_error": "In our tests on 74 crystals, 83 quadrupole couplings of various elements lay typically 10% from the measured ones, and within 25% four times in five, though small ones can be far off."}, "notes": ["The gradients are for atoms at rest. Vzz is the tensor's principal value of largest size. A coupling is the size of eQVzz/h, for the isotope's tabulated quadrupole moment Q (Stone, IAEA, INDC(NDS)-0833, 2021). A site's number counts its element's sites in the structure's order."], "caution": "Some of these results are doubtful; see the notes after them.", "values": {"sites": {"Y1": {"Vzz_1e21_V_per_m2": -6.62, "asymmetry": 0.15}, "Y2": {"Vzz_1e21_V_per_m2": 8.27, "asymmetry": 0.52}, "B": {"Vzz_1e21_V_per_m2": -0.11, "asymmetry": 0.57, "isotope": "11B", "quadrupole_coupling_size_MHz": 0.108, "highest_NQR_line_MHz": 0.057}, "Cl1": {"Vzz_1e21_V_per_m2": -6.0, "asymmetry": 0.17, "Vzz_axis": "at 89° to its shortest bond (to Y)", "isotope": "35Cl", "quadrupole_coupling_size_MHz": 11.8, "highest_NQR_line_MHz": 5.95}, "Cl2": {"Vzz_1e21_V_per_m2": 1.97, "asymmetry": 0.01, "Vzz_axis": "towards a neighbouring Y", "isotope": "35Cl", "quadrupole_coupling_size_MHz": 3.89, "highest_NQR_line_MHz": 1.95}, "Cl3": {"Vzz_1e21_V_per_m2": -0.92, "asymmetry": 0.71, "Vzz_axis": "towards a neighbouring Y", "isotope": "35Cl", "quadrupole_coupling_size_MHz": 1.82, "highest_NQR_line_MHz": 0.983}}}, "structure": {"cell": {"a": 16.946, "b": 3.802, "c": 7.719, "beta": 104.39}, "sites": [["Y", "4i", 0.1505, 0, 0.0861], ["Y", "4i", 0.5007, 0, 0.221], ["B", "2a", 0, 0, 0], ["Cl", "2c", 0, 0, 0.5], ["Cl", "4i", 0.3284, 0, 0.1618], ["Cl", "4i", 0.3305, 0, 0.6555]], "relaxed_in": "r²SCAN+rVV10", "starting_structure": "a calculated one from the Open Quantum Materials Database"}, "ground_state": {"method": "r²SCAN+rVV10", "program": "dft", "energy_above_hull_meV_per_atom": 10, "magnetic_order": "none"}, "notes_on_the_results": {"notes": ["By Löwdin's projections, Cl1's p orbital along the axis of Vzz holds 1.90 electrons, and the two across it 1.79 each on average; Cl2's p orbital along the axis of Vzz holds 1.78 electrons, and the two across it 1.82 each on average; Cl3's p orbital along the axis of Vzz holds 1.81 electrons, and the two across it 1.80 each on average. These counts move charge from anions to cations, so they compare only between sites with like neighbours, and to about 0.03 electron. In our tests an imbalance of under 0.2 electron followed the gradient poorly.", "At Y1, Y2 and B, a coarser mesh of k-points may change the gradient by up to a quarter, or by 0.04 × 10²¹ V/m² where it is small."]}, "run_times": {"this_property": ["r²SCAN+rVV10 single point with electric field gradients, 2 runs (10 atoms): 20 s (972 k-points) and 26 s (1,728 k-points) on 16 vCPUs (Intel Xeon).", "r²SCAN+rVV10 single point (10 atoms, 450 k-points): 29 s on 16 vCPUs (Intel Xeon).", "Together these used 20 vCPU-minutes."]}}